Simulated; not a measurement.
{"formula": "Sc(TeO3)F", "space_group": "Pnna", "property": "effective masses", "method": {"name": "r²SCAN without spin–orbit coupling or phonons, as the bare bands' conductivity masses, averaged over each edge's carriers at 300 K", "program": "The DFT code and BoltzTraP2 26.3.1", "known_error": "In our tests against HSE06 with spin–orbit coupling, r²SCAN's mean masses were 8% off for the electrons of 12 semiconductors and 13% off for the holes of nine, which were mostly too light."}, "notes": ["A carrier's mass is the harmonic mean over directions.", "The distance to the next band is the least at one k-point, among the states within 0.1 eV of the edge.", "Spin–orbit coupling on its heavy atoms can change the masses markedly.", "Values are capped at 50 mₑ. A heavier mass is only rough, and the interpolation's noise can make it far too light.", "Coordinates of k are in the reciprocal axes of the conventional cell.", "The remaining notes are on the crystal's structure and ground state.", "The gap in r²SCAN is typically 20 to 30% too narrow, by our tests."], "structure": {"cell": {"a": 5.796, "b": 22.125, "c": 5.538}, "sites": [["Sc", "4c", 0.25, 0, 0.1776], ["Sc", "4d", 0.072, 0.25, 0.25], ["Te", "8e", 0.2067, 0.6076, 0.8046], ["O", "8e", 0.0455, 0.1606, 0.3508], ["O", "8e", 0.0561, 0.5505, 0.5948], ["O", "8e", 0.1367, 0.5608, 0.0749], ["F", "8e", 0.1849, 0.7315, 0.5019]], "relaxed_in": "r²SCAN", "starting_structure": "a measured one from the Crystallography Open Database"}, "values": {"electron_mass_mₑ": 1.3, "electron_masses_by_direction_mₑ": {"along c": 0.81, "along a": 1.1, "along b": 14}, "electron_density_of_states_mass_mₑ": 1.8, "effective_density_of_conduction_states_at_300_K_per_cm3": 5.8e+19, "conduction_bottom_at": "Γ", "distance_to_the_next_conduction_band_eV": 0.0, "hole_mass_mₑ": 2.5, "hole_masses_by_direction_mₑ": {"along a": 1.1, "along c": 3.8, "along b": "over 50"}, "hole_density_of_states_mass_mₑ": 3.8, "effective_density_of_valence_states_at_300_K_per_cm3": 1.8e+20, "valence_top_at": "zone-boundary point k = (0, 0.5, 0.5)", "distance_to_the_next_valence_band_eV": 0.0}, "ground_state": {"method": "r²SCAN", "program": "dft", "energy_above_hull_meV_per_atom": 0, "magnetic_order": "none"}, "notes_on_the_results": {"notes": ["Holes, whose edge lies at the zone-boundary point k = (0, 0.5, 0.5): 1.08 mₑ along a, 3.76 along c and 1600 along b, with a harmonic mean of 2.52. Their density-of-states mass, with all bands and valleys, is 3.76 mₑ. Two bands meet at the edge."]}, "run_times": {"this_property": ["r²SCAN single point with band energies, 5 runs (48 atoms, 18 k-points): from 24 s (bands at 27 k-points) to 2.4 min (bands at 320 k-points) on 16 vCPUs (AMD EPYC), summing to 6.7 min.", "BoltzTraP2, band interpolation and Boltzmann transport (48 atoms, 8 bands, 178 irreducible k-points): 3 s on 4 vCPUs (AMD EPYC).", "Together these used 1.8 vCPU-hours."]}}